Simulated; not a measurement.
{"formula": "HoCu3Fe4O12", "space_group": "Im-3", "property": "band gap and magnetic moments under pressure", "method": {"name": "r²SCAN+U (U = 2.5 eV on Fe), from cells of slightly less and more volume with the shape and atoms relaxed, at 0 K", "program": "our DFT code", "known_error": "In our tests of r²SCAN on nine mostly stiff crystals without moments, the gap's dE/d ln V was on average 1.0 eV from the measured one and its dE/dP 7 meV per GPa, though a soft crystal's error per GPa can be many times that, and those tests say nothing of a magnet's slopes; none of those tests used our PAW files with 4f in the core."}, "notes": ["With 4f held in the core, the band edges are those of the other electrons, and the real crystal may have a 4f level between them.", "The remaining notes are on the crystal's structure and ground state.", "The measured crystal that matches it was made under high pressure, and may be only metastable at normal pressure.", "Ho is calculated as trivalent, with its 4f electrons held in the core, so their moment and levels are left out. Its PAW file is pslibrary's, regenerated with an added f projector that was set by agreement with VASP.", "r²SCAN binds monovalent Cu in oxides too weakly against divalent Cu and the metal, by about 0.1 eV for each Cu atom in our test against measurement. So it makes Cu₂O unstable against CuO and Cu, though the real one is stable.", "In our tests on oxides, the gap in r²SCAN with a U missed measured ones by 0.5 eV on average, and was about as often too wide as too narrow.", "r²SCAN+U can choose the wrong magnetic order, or give one to a crystal that really has none."], "caution": "Some of these results are doubtful; see the notes after them.", "structure": {"cell": {"a": 7.357}, "sites": [["Ho", "2a", 0, 0, 0], ["Cu", "6b", 0, 0.5, 0.5], ["Fe", "8c", 0.25, 0.25, 0.25], ["O", "24g", 0, 0.1644, 0.3078]], "relaxed_in": "r²SCAN+U (U = 2.5 eV on Fe)", "starting_structure": "a measured one from the Crystallography Open Database"}, "values": {"gap_slope_with_pressure_meV_per_GPa": null, "gap_slope_with_log_volume_eV": null, "least_direct_gap_slope_with_log_volume_eV": 1.72, "log_moment_slope_with_log_volume": 0.14, "hydrostatic_bulk_modulus_GPa": 213}, "ground_state": {"method": "r²SCAN+U", "program": "our DFT code", "energy_above_hull_meV_per_atom": 28, "band_gap_eV": 0.96, "magnetic_order_without_4f_moments": "antiferromagnetic"}, "notes_on_the_results": {"notes": ["With 2% less and more volume (steps of 0.02 in ln V), and the shape and atoms relaxed, in the same magnetic order, the pressure changes by +4.43 and −4.07 GPa, which is a bulk modulus of 213 GPa.", "The r²SCAN+U gap changes by −36 meV when squeezed and by +27 meV when stretched. Those make no single slope, as the bottom of the conduction bands moves to another k-point when stretched. The squeezed side alone gives a dE/d ln V of 1.81 eV and the stretched side 1.36, and neither counts as a result.", "The least direct gap changes by −36 meV when squeezed and by +32 meV when stretched, so its dE/d ln V is 1.72 eV and its dE/dP is −8.1 meV per GPa.", "The integral of the spin density's size, which is 0.88 μB per atom, changes by −0.29% when squeezed and by +0.27% when stretched, so d ln m/d ln V is 0.14."]}, "run_times": {"this_property": ["Our DFT code, r²SCAN+U relaxation in a fixed cell, 3 runs (40 atoms, 5×5×5 k-mesh, spin-polarised): from 20 s (1 step) to 41 s (3 steps) on 16 vCPUs (AMD EPYC), summing to 95 s.", "Our DFT code, r²SCAN+U single point with band energies, 3 runs (40 atoms, 5×5×5 k-mesh, bands at 20 k-points, spin-polarised): 25 to 27 s each on 16 vCPUs (AMD EPYC), summing to 78 s.", "Together these used 46 vCPU-minutes."]}}